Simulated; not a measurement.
{"material": "amorphous SiO₂/largely crystalline HfO₂ with an oxide layer of 75% Tb and 25% Pr", "family": "dipole layers between amorphous silica and largely crystalline hafnia", "design": {"dopant": "Pr", "codopant": "Tb", "share": 75}, "added_cations_1e14_per_cm2": {"Pr": 1.81, "Tb": 5.44}, "method": "Learned potentials made this structure. NEP89 quenched the two films, and PET-MAD relaxed them, and then, with every mass set to 25 u, melted the middle of the stack at 5000 K, held it at 3200 K for 4.5 ps, cooled it to 1400 K in 9 ps and then to 100 K, and relaxed it. r²SCAN in our DFT code at 500 eV (PAW, Γ point, dipole correction) then relaxed it for up to 12 steps, towards 0.12 eV/Å. Atoms tagged 0 stayed where the potentials put them, and those tagged 2 moved as one body. The undoped stacks' and crystalline oxides' values were calculated beforehand in our DFT code, with the same PAW files. A threshold shift is the vacuum step of a blank, which is the same stack with a layer of HfO₂, less this stack's. The learned potential is poor for open 4f shells, so it melted La in place of Pr, and only the DFT relaxation tells the two apart. There Pr is trivalent, with its 4f electrons held in the core, so their levels are left out of the gap. The learned potential is poor for open 4f shells, so it melted Y in place of Tb, and only the DFT relaxation tells the two apart. There Tb is trivalent, with its 4f electrons held in the core, so their levels are left out of the gap.", "check_against_measurements": "This method missed its check: for six elements, differences between mean shifts were 0.32 V off, where 0.25 was allowed and predicting no change gives 0.44. That supports a large change's direction, and not its size. The other quantities are unchecked. No measured shift was compared for Pr. No measured shift was compared for Tb.", "limits": "There is no silicon channel, gate metal or fixed charge, and the layer was put at the interface by hand. The potentials have no explicit long-range electrostatics. PET-MAD's energies favour large dipoles more than r²SCAN's do, so it probably exaggerates differences between layers. The slab's free faces can set its gap. The melt's height is fixed by an assumed volume for each oxide, which the added thickness mostly repeats.", "note": "This is one small glass. Its step scatters from glass to glass by 0.6 to 1.2 V, depending on the layer, so only the mean of many is a prediction. A state's shares are as our DFT code divides it among the atoms, and another division would give other shares.", "caution": "Some of these results are doubtful; see the notes after them.", "zero_of_the_shifts": "The blank only adds HfO₂ to HfO₂, which should shift nothing, yet its vacuum step lies 0.26 ± 0.05 V from that of the stack with no layer, for an unknown cause. So the zero of these shifts is unsure by about that much, and those from the blank were mostly more negative than the measured ones.", "threshold_shift_of_all_cells_V": {"mean": -0.464, "standard_error": 0.074, "cells": 128, "mean_from_the_stack_with_no_layer": -0.199}, "r2SCAN": {"vacuum_step_hafnia_less_silica_eV": -1.371, "slab_gap_eV": 4.07, "highest_filled_state_shares": {"O": 0.95, "Si": 0.03, "Hf": 0.01, "Tb": 0.01, "Pr": 0.0}, "lowest_empty_state_shares": {"O": 0.39, "Si": 0.0, "Hf": 0.61, "Tb": 0.0, "Pr": 0.0}, "threshold_shift_V": -0.247, "largest_force_left_eV_per_angstrom": 0.045, "dopants": {"Pr": {"effective_coordination_number": 4.18, "oxygen_bond_angstrom": 2.392, "share_of_its_oxygens_on_Si": 1.0, "share_of_its_oxygens_on_Hf": 0.12}, "Tb": {"effective_coordination_number": 6.2, "oxygen_bond_angstrom": 2.327, "share_of_its_oxygens_on_Si": 0.62, "share_of_its_oxygens_on_Hf": 0.53}}, "Si_O_Si_bridges": 37, "oxygens_on_one_Si": 22, "O_O_bonds": 0}, "structure_from_the_learned_potentials": {"cell_angstrom": [10.5, 10.5, 30.0], "elements": "O O O O O O Si Si O Si Si O Si Si O O O Si O O O O O Si O Si O O O O O O Si O O Si Si Si O Si O O O O Si O O O Si O O Si Si Si O Si O O O Si O Si O O O Si O O O Si O O O Hf O Hf O O Hf O O O O O Hf Hf O O O O O O Hf O Hf O O O O Hf O O O O O O Hf Hf Hf Hf O O Hf O O O Hf Hf O O O Hf O O O Hf Hf Hf O Hf O O O Hf Hf O O Hf O O O O O Hf O Tb O O Tb Tb O O O Tb Tb O O O Tb O O Pr O Pr", "tags": "01001011010111000000111110000110010111011001010100001110001000111111111121122112221212221211211211112221111212112222212221212222212112111211211111111111111111111111", "positions_angstrom": [[6.141, 8.973, 7.786], [9.058, 4.454, 13.574], [9.391, 1.949, 9.546], [10.166, 5.298, 6.74], [0.998, 7.805, 10.385], [6.963, 2.756, 8.898], [8.324, 3.234, 9.659], [0.999, 3.219, 14.896], [1.742, 6.793, 5.968], [4.8, 8.828, 10.9], [8.683, 5.002, 7.346], [9.141, 0.468, 11.646], [5.403, 4.114, 12.564], [0.012, 8.986, 15.311], [5.403, 3.307, 6.94], [3.148, 7.397, 8.144], [1.824, 9.548, 8.469], [3.17, 6.574, 6.74], [3.683, 3.306, 8.918], [4.172, 9.455, 9.535], [6.35, 8.811, 11.274], [4.974, 3.045, 11.361], [7.721, 6.451, 14.757], [3.533, 3.28, 10.542], [4.258, 7.286, 10.709], [0.199, 6.823, 6.49], [8.494, 9.266, 7.062], [4.538, 7.1, 6.011], [6.724, 8.22, 5.49], [2.341, 2.365, 10.997], [8.084, 4.154, 16.01], [7.877, 6.436, 7.124], [0.592, 8.653, 9.056], [0.228, 4.493, 11.568], [10.077, 9.801, 9.539], [9.008, 0.361, 10.07], [7.806, 4.806, 14.538], [2.566, 9.899, 16.046], [7.638, 0.006, 9.3], [4.455, 10.195, 13.597], [0.797, 7.733, 14.666], [3.407, 5.007, 6.991], [8.854, 4.558, 8.919], [9.159, 6.508, 11.967], [5.357, 8.448, 6.429], [4.114, 3.945, 13.585], [4.016, 9.436, 6.771], [4.974, 4.623, 18.814], [8.147, 7.855, 6.28], [7.968, 3.675, 6.66], [6.979, 1.038, 6.952], [7.304, 10.127, 7.773], [4.735, 5.675, 17.559], [4.721, 5.791, 10.372], [2.529, 2.68, 15.311], [4.506, 4.257, 7.907], [0.11, 7.644, 7.892], [5.345, 5.358, 8.82], [4.146, 1.301, 13.644], [3.329, 9.028, 8.219], [9.567, 7.525, 5.512], [6.842, 2.643, 7.288], [8.268, 3.748, 11.206], [0.024, 2.682, 16.124], [4.022, 9.52, 12.184], [4.0, 2.638, 14.568], [3.333, 4.951, 10.75], [10.064, 8.874, 16.913], [5.716, 5.444, 11.644], [9.205, 4.89, 12.016], [6.591, 4.11, 13.669], [6.134, 5.709, 16.796], [10.281, 3.462, 24.508], [3.419, 8.704, 18.9], [1.675, 6.784, 18.734], [10.279, 10.153, 22.982], [5.03, 9.034, 22.695], [6.706, 10.241, 20.801], [7.877, 6.746, 16.873], [5.029, 6.312, 22.496], [5.03, 3.783, 22.686], [6.778, 3.463, 24.505], [8.986, 2.582, 18.423], [8.529, 9.038, 22.69], [5.233, 1.016, 20.247], [6.779, 4.901, 22.976], [10.282, 6.269, 24.448], [10.277, 1.019, 24.459], [2.627, 2.375, 19.687], [1.528, 9.033, 22.691], [10.385, 5.202, 20.782], [8.553, 7.676, 18.715], [1.529, 7.56, 24.079], [6.778, 5.103, 20.92], [1.401, 3.94, 20.128], [8.53, 3.788, 22.694], [8.517, 10.351, 18.899], [5.059, 1.881, 18.444], [10.074, 7.736, 20.592], [6.954, 8.994, 19.076], [5.037, 1.062, 22.498], [8.529, 6.315, 22.493], [3.276, 8.709, 24.51], [8.214, 5.159, 18.54], [3.55, 7.674, 20.637], [1.088, 4.812, 14.974], [5.008, 6.096, 20.385], [1.529, 2.314, 24.084], [8.452, 6.264, 20.294], [5.029, 7.562, 24.082], [0.115, 2.426, 20.592], [6.607, 7.445, 20.276], [10.282, 4.899, 22.976], [3.28, 6.266, 24.452], [1.534, 6.31, 22.494], [10.278, 8.71, 24.506], [3.279, 10.147, 22.981], [10.167, 9.084, 18.997], [6.779, 6.269, 24.45], [6.78, 8.711, 24.508], [8.53, 1.068, 22.498], [1.488, 0.77, 20.276], [1.531, 3.781, 22.69], [9.858, 6.111, 16.794], [3.281, 3.46, 24.507], [3.28, 4.899, 22.977], [8.529, 7.565, 24.078], [5.031, 2.315, 24.08], [3.282, 1.018, 24.451], [8.793, 1.469, 20.264], [1.526, 1.061, 22.501], [6.851, 8.579, 17.05], [0.516, 0.512, 18.488], [6.78, 10.153, 22.983], [9.764, 4.179, 17.353], [10.159, 10.385, 20.879], [3.034, 5.082, 20.832], [8.53, 2.315, 24.085], [5.113, 9.843, 18.752], [7.357, 1.286, 16.765], [6.784, 1.02, 24.459], [3.502, 9.548, 14.763], [3.416, 0.029, 20.744], [1.502, 7.142, 20.615], [1.142, 4.131, 18.174], [9.47, 0.854, 16.842], [0.608, 2.385, 13.615], [6.947, 2.256, 20.168], [5.659, 0.202, 16.424], [6.79, 3.189, 17.977], [9.206, 9.541, 14.567], [5.954, 9.904, 14.141], [1.604, 9.134, 19.742], [1.542, 6.414, 16.485], [0.33, 2.209, 11.62], [4.96, 2.538, 15.864], [3.285, 0.514, 16.95], [4.601, 7.063, 18.431], [3.272, 2.776, 17.523], [3.449, 5.186, 16.758], [1.071, 10.276, 15.509], [1.184, 6.585, 12.129], [2.606, 8.537, 16.964], [7.782, 8.543, 13.02]]}, "structure_after_r2SCAN": {"cell_angstrom": [10.5, 10.5, 30.0], "elements": "O O O O O O Si Si O Si Si O Si Si O O O Si O O O O O Si O Si O O O O O O Si O O Si Si Si O Si O O O O Si O O O Si O O Si Si Si O Si O O O Si O Si O O O Si O O O Si O O O Hf O Hf O O Hf O O O O O Hf Hf O O O O O O Hf O Hf O O O O Hf O O O O O O Hf Hf Hf Hf O O Hf O O O Hf Hf O O O Hf O O O Hf Hf Hf O Hf O O O Hf Hf O O Hf O O O O O Hf O Tb O O Tb Tb O O O Tb Tb O O O Tb O O Pr O Pr", "tags": "01001011010111000000111110000110010111011001010100001110001000111111111121122112221212221211211211112221111212112222212221212222212112111211211111111111111111111111", "positions_angstrom": [[6.141, 8.973, 7.786], [9.181, 4.145, 13.462], [9.391, 1.949, 9.546], [10.166, 5.298, 6.74], [0.999, 7.792, 10.361], [6.963, 2.756, 8.898], [8.326, 3.217, 9.636], [1.087, 2.888, 14.695], [1.742, 6.793, 5.968], [4.822, 8.729, 10.835], [8.683, 5.002, 7.346], [9.15, 0.465, 11.632], [5.469, 3.938, 12.476], [0.042, 8.601, 15.043], [5.403, 3.307, 6.94], [3.148, 7.397, 8.144], [1.824, 9.548, 8.469], [3.17, 6.574, 6.74], [3.683, 3.306, 8.918], [4.172, 9.455, 9.535], [6.374, 8.629, 11.158], [5.073, 2.937, 11.24], [7.731, 6.061, 14.556], [3.598, 3.181, 10.523], [4.221, 7.204, 10.68], [0.199, 6.823, 6.49], [8.494, 9.266, 7.062], [4.538, 7.1, 6.011], [6.724, 8.22, 5.49], [2.489, 2.181, 10.966], [8.097, 3.743, 15.829], [7.877, 6.436, 7.124], [0.592, 8.653, 9.056], [0.251, 4.303, 11.412], [10.077, 9.801, 9.539], [8.996, 0.348, 10.074], [7.882, 4.412, 14.372], [2.541, 9.607, 15.926], [7.638, 0.006, 9.3], [4.564, 10.021, 13.502], [0.843, 7.414, 14.292], [3.407, 5.007, 6.991], [8.854, 4.558, 8.919], [9.216, 6.322, 11.964], [5.357, 8.448, 6.429], [4.203, 3.766, 13.518], [4.016, 9.436, 6.771], [4.819, 4.134, 18.474], [8.147, 7.855, 6.28], [7.968, 3.675, 6.66], [6.979, 1.038, 6.952], [7.304, 10.127, 7.773], [4.685, 5.265, 17.26], [4.734, 5.72, 10.393], [2.613, 2.364, 15.16], [4.506, 4.257, 7.907], [0.11, 7.644, 7.892], [5.345, 5.358, 8.82], [4.419, 1.141, 13.575], [3.329, 9.028, 8.219], [9.567, 7.525, 5.512], [6.842, 2.643, 7.288], [8.187, 3.728, 11.159], [0.061, 2.362, 15.896], [4.047, 9.412, 12.111], [4.119, 2.455, 14.495], [3.367, 4.846, 10.806], [10.164, 8.268, 16.62], [5.726, 5.36, 11.67], [9.266, 4.707, 11.944], [6.686, 3.738, 13.504], [6.126, 5.257, 16.582], [10.204, 2.876, 24.21], [3.378, 8.243, 18.71], [1.647, 6.298, 18.429], [10.202, 9.567, 22.684], [4.952, 8.448, 22.397], [6.666, 9.698, 20.521], [7.873, 6.266, 16.644], [4.952, 5.726, 22.198], [4.953, 3.197, 22.388], [6.7, 2.877, 24.207], [8.949, 2.061, 18.158], [8.452, 8.452, 22.392], [5.188, 0.501, 19.974], [6.702, 4.315, 22.678], [10.204, 5.683, 24.15], [10.2, 0.433, 24.161], [2.625, 1.821, 19.561], [1.451, 8.447, 22.393], [10.311, 4.627, 20.5], [8.504, 7.17, 18.452], [1.451, 6.974, 23.782], [6.682, 4.544, 20.617], [1.35, 3.34, 19.973], [8.453, 3.202, 22.396], [8.451, 9.825, 18.567], [5.053, 1.378, 18.206], [10.013, 7.174, 20.304], [6.902, 8.461, 18.818], [4.96, 0.476, 22.2], [8.452, 5.729, 22.195], [3.199, 8.123, 24.212], [8.186, 4.655, 18.315], [3.475, 7.122, 20.389], [1.196, 4.48, 14.627], [4.934, 5.556, 20.098], [1.452, 1.728, 23.786], [8.383, 5.742, 20.035], [4.951, 6.976, 23.784], [0.046, 1.836, 20.335], [6.562, 6.904, 20.018], [10.204, 4.313, 22.678], [3.203, 5.68, 24.154], [1.456, 5.724, 22.196], [10.2, 8.124, 24.209], [3.202, 9.561, 22.684], [10.111, 8.55, 18.697], [6.701, 5.683, 24.153], [6.702, 8.125, 24.21], [8.453, 0.481, 22.201], [1.417, 0.206, 19.979], [1.454, 3.195, 22.392], [9.864, 5.597, 16.56], [3.203, 2.874, 24.209], [3.203, 4.313, 22.679], [8.451, 6.979, 23.78], [4.954, 1.729, 23.783], [3.205, 0.432, 24.153], [8.713, 0.903, 19.967], [1.448, 0.474, 22.203], [6.829, 8.102, 16.786], [0.441, -0.02, 18.206], [6.702, 9.567, 22.685], [9.781, 3.715, 17.229], [10.076, 9.813, 20.582], [2.989, 4.524, 20.559], [8.452, 1.729, 23.787], [5.095, 9.356, 18.481], [7.325, 0.862, 16.455], [6.706, 0.434, 24.161], [3.606, 9.451, 14.706], [3.369, -0.589, 20.404], [1.438, 6.579, 20.314], [1.16, 3.597, 18.029], [9.442, 0.451, 16.512], [0.726, 1.979, 13.465], [6.901, 1.711, 19.926], [5.595, -0.256, 16.306], [6.737, 2.736, 17.644], [9.207, 9.207, 14.411], [6.018, 9.545, 14.02], [1.519, 8.59, 19.481], [1.506, 6.078, 16.174], [0.441, 2.03, 11.464], [5.016, 2.371, 15.832], [3.153, 0.197, 16.916], [4.581, 6.617, 18.189], [3.265, 2.44, 17.407], [3.404, 4.883, 16.416], [1.063, 9.898, 15.301], [1.24, 6.388, 12.022], [2.623, 8.182, 16.731], [7.719, 8.141, 12.957]]}, "notes_on_the_results": {"known_limit": "Where our DFT code holds a lanthanide's 4f shell in the core, it uses pslibrary's PAW files with an added f projector. That projector was set by agreement with VASP, so a repeat in VASP isn't wholly independent. "}, "run_times": ["melt and quench of 2 cells with the learned potential PET-MAD, 64 runs (164 atoms): 2,642 to 5,636 s each on 4 vCPUs (AMD EPYC, Intel Xeon).", "r²SCAN relaxation in our DFT code, 128 runs (164 atoms): 145 to 1,518 s each on 16 vCPUs (AMD EPYC, Intel Xeon).", "HSE06 single point in our DFT code, 4 runs (164 atoms): 459 to 726 s each on 16 vCPUs (AMD EPYC)."]}